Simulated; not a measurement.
{"step": "SiICH2CHCH2* → CH2CHCH2* + SiI*", "face": "NiSi(010)", "about": "Part of a network of reactions for the thermal atomic layer deposition of NiSi on itself. The slab was cut from the crystal at rev-vdW-DF2's lattice (a = 5.156, b = 3.364, c = 5.600 Å), and is 6.7 Å thick, with its lowest 40% of atoms held and Ni and Si outermost. In rev-vdW-DF2 its surface energy is 16% above that of the lowest face that was tried, (111), at chemical potentials midway between those of the film's equilibria with its two neighbouring solids. In rev-vdW-DF2's tests of this slab with Cl, CO and an adatom, a finer k-mesh than the energies' moved an energy of adsorption by up to 0.01 eV (0.9%), a wider cell (where the site was the same) by 0.05 eV (3.9%), and more held layers by 0.03 eV (2.3%), where the percentages are of those energies' mean size. Large adsorbates in the wide cell also shift the top atoms sideways, by up to 0.5 Å, which those tests don't cover. ", "method": "Plane-wave PAW DFT in our DFT code. rev-vdW-DF2 made the structures and vibrations, from starts that learned potentials proposed, and r²SCAN+rVV10, optB88-vdW and RPBE are single points on those structures. optB88-vdW is close kin to rev-vdW-DF2, so their agreement shows little, and RPBE has no dispersion, so it binds large fragments too weakly. A star marks what is adsorbed. Each fragment is alone in its cell on a clean face, where a film that grows is crowded and rough. Energies are electronic, with no zero-point energy unless they say so. The slab is Ni40Si40, with its lowest 32 atoms held, in a cell of 1.16 nm² by 22.5 Å, with a dipole correction. Its k-mesh is 2×2 shifted for structures and 3×3 shifted for energies, which are extrapolated from a Gaussian smearing of 0.2 eV. Each energy had a search for lower electronic states. rev-vdW-DF2's also tested for a magnet, and the other methods have spin only where it found one. Wavenumbers are with the slab held still, so by the reduced mass the stretch of a bond to one of its atoms is too low, by up to about half where that atom is much the lighter. Reactants and products are each at their lowest found, and apart, from runs that aren't among those timed here. Atoms count as bonded within 1.22 times the sum of their covalent radii plus 0.1 Å, and hollows of different stacking aren't told apart.", "search": "The learned potential PET-MAD began 18 scans and 40 guesses with the bonds half made, and refined the lowest, which it also tried at 24 other places. Another learned potential climbed from 32 copies of the lowest tops. DFT tried 2 of the lowest paths, and a lower one may exist. Moves between sites and conformers are taken to be faster than the step. One calculator jumped between all these structures, which is the likely cause of any warning on its trajectory's energy.", "known_errors": ["Against 15 barriers of small molecules on Ru, Rh, Ir and NiAl, derived from measurements (three are those of functionals that match molecular beams, one of them RPBE), the mean absolute error was 0.41 eV (46% of the mean size) in rev-vdW-DF2, 0.50 (55%) in r²SCAN+rVV10, 0.35 (39%) in optB88-vdW and 0.16 (18%) in RPBE. On average rev-vdW-DF2 put the 7 from the gas 0.56 eV (77%) too low, the 5 splittings on the surface 0.29 eV (31%) too low and the 3 recombinations 0.28 eV (22%) too high. In rev-vdW-DF2, 29 differences between them of over 0.2 eV (0.87 on average) were 58% off, and 86% had the right sign. So rev-vdW-DF2 missed our pass mark (0.2 eV and 25%, with differences under 50% off and 85% right in sign). RPBE met it. Trends between faces are barely tested. No measured case had a halogen, a precursor or a large ligand, or was on Mo or a silicide.", "A random 162 steps were searched again on PET-MAD alone, about three times as hard and from another seed. In rev-vdW-DF2 its top was over 0.1 eV lower (about 14% of a typical barrier) in 24, and that much higher in 11. Only 10 of the lower ones were converged saddles that lead to the products, and those were at most 0.5 eV lower.", "As a test of the program alone, VASP made r²SCAN+rVV10 single points on the same structures for 1099 steps of smaller fragments without spin. Its barriers differed from our DFT code's by a mean 0.004 eV (0.6% of their mean size), and by at most 0.03."], "outcome": "The top is a saddle that was converged on DFT's forces, with a negative curvature along its mode. DFT relaxations from its two sides gave the structures before and after it. Those could stop at 0.05 eV/Å, so either may be a shelf and no true minimum.", "top_above_the_reactants_eV": {"rev-vdW-DF2": 1.05, "r²SCAN+rVV10": 1.19, "optB88-vdW": 1.03, "RPBE": 0.79, "range": "0.40 eV, 39% of their mean size (0.16 eV without RPBE)"}, "reaction_energy_eV": {"rev-vdW-DF2": 0.03, "r²SCAN+rVV10": -0.02, "optB88-vdW": 0.04, "RPBE": -0.19, "range": "0.23 eV, of values near zero (0.06 eV without RPBE)", "signs": "differ, but only by RPBE's"}, "rates": {"about": "By transition-state theory, at kT/h over the highest in free energy of the top and the two sides, with no tunnelling, diffusion or count of equivalent paths. Where two fragments meet, a constant is per site, and is to be multiplied by both coverages. The adsorbate's atoms vibrate harmonically on a rigid slab, with imaginary modes and those under 50 cm⁻¹ raised to that, which understates the entropy of what is loosely bound.", "°C": [200, 300, 400], "forward": {"rev-vdW-DF2_zero_point_change_to_the_top_eV": -0.02, "rev-vdW-DF2_prefactor_over_the_top_at_300_°C_per_s": "5.1e+12", "log10_rate_constant_per_s": {"rev-vdW-DF2": [1.7, 3.7, 5.0], "r²SCAN+rVV10": [0.2, 2.4, 4.0], "optB88-vdW": [1.9, 3.8, 5.2], "RPBE": [4.4, 5.9, 7.0], "range": [4.2, 3.5, 3.0], "range_without_RPBE": [1.7, 1.4, 1.2]}}, "backward": {"rev-vdW-DF2_zero_point_change_to_the_top_eV": 0.01, "rev-vdW-DF2_prefactor_over_the_top_at_300_°C_per_s": "5.9e+12", "log10_rate_constant_per_s": {"rev-vdW-DF2": [1.8, 3.7, 5.1], "r²SCAN+rVV10": [-0.2, 2.1, 3.7], "optB88-vdW": [2.1, 4.0, 5.3], "RPBE": [2.2, 4.1, 5.4], "range": [2.4, 2.0, 1.7], "range_without_RPBE": [2.3, 1.9, 1.6]}}}, "in_rev-vdW-DF2": {"apart": {"SiICH2CHCH2*": "C to 1 Si (×2); Si to 1 Ni and 2 Si; I to 1 Si", "CH2CHCH2*": "C to 1 Si (×3)", "SiI*": "Si to 2 Ni and 2 Si"}, "along_the_path": {"before": {"eV_against_the_top_on_the_structures_mesh": -0.21, "parting_C6–Si9_Å": 1.93, "bonded": "C to 1 Si; C to 1 Ni; Si to 2 Si; I to 1 Ni"}, "top": {"eV_against_the_top_on_the_structures_mesh": 0.0, "parting_C6–Si9_Å": 2.19, "bonded": "C to 1 Si; C to 1 Ni (×2); Si to 1 Ni and 2 Si"}, "after": {"eV_against_the_top_on_the_structures_mesh": -0.11, "parting_C6–Si9_Å": 2.88, "bonded": "C to 1 Si; C to 1 Ni (×2); Si to 1 Ni and 2 Si"}}, "at_the_top": {"bonds_to_the_slab_Å": {"C1–Si(s)": [1.93], "C4–Ni(s)": [2.04], "C6–Ni(s)": [2.22], "Si9–Si(s)": [2.33, 2.39], "Si9–Ni(s)": [2.59]}, "own_bonds_Å": {"C1–C4": 1.5, "C4–C6": 1.46, "C6–Si9": 2.19, "Si9–I10": 2.54}, "bader_charge_e": -0.72, "bader_charges_e": {"C1": -0.6, "C4": -0.12, "C6": -0.38, "Si9": 0.64, "I10": -0.47}, "work_function_eV": {"clean": 5.01, "with_it": 4.75}, "d_band_centre_of_the_bonded_atoms_when_clean_eV": -1.77, "largest_move_of_a_slab_atom_Å": 0.33, "wavenumbers_cm-1": "15 27 62 127 144 171 242 288 295 326 421 453 558 677 740 799 897 980 1022 1058 1117 1192 1305 1370 1386 2939 2945 2987 3010 3037", "structure_Å": "C1 0.00 0.00 1.85; H2 -0.86 -0.64 2.09; H3 -0.02 0.90 2.49; C4 1.31 -0.72 1.92; H5 1.26 -1.81 2.09; C6 2.51 -0.05 2.41; H7 3.21 -0.70 2.94; H8 2.27 0.86 2.98; Si9 4.07 1.16 1.45; I10 5.11 1.87 3.65; Si(s) 0.10 0.51 0.00; Ni(s) 2.39 -0.38 0.21; Si(s) 5.78 0.51 0.00; Si(s) 3.64 3.04 0.04"}}, "doubts": ["Some of these results are doubtful; see the notes after them."], "notes_on_the_results": {"doubts": ["On a rigid slab the saddle has no imaginary mode, so its lowest one is left out of the rates."]}, "run_times": ["a search for a fragment's poses with the learned potential PET-MAD (90 atoms): 685 s on 16 vCPUs (AMD EPYC).", "a search for a step's saddles with the learned potential PET-MAD (90 atoms): 1,617 s on 16 vCPUs (AMD EPYC).", "rev-vdW-DF2 search for a saddle and its ends in our DFT code, with the learned potential PET-MAD choosing the steps, 2 runs (90 atoms): 561 to 1,242 s each on 16 vCPUs (Intel Xeon).", "rev-vdW-DF2 relaxation of a slab in our DFT code (80 atoms): 40 s on 16 vCPUs (Intel Xeon).", "rev-vdW-DF2 single point on a slab in our DFT code, with a search for lower electronic states, 3 runs (80 to 90 atoms): 25 to 288 s each on 16 vCPUs (AMD EPYC, Intel Xeon).", "r²SCAN+rVV10 single point on a slab in our DFT code, with a search for lower electronic states, 2 runs (80 to 90 atoms): 149 to 243 s each on 16 vCPUs (AMD EPYC, Intel Xeon).", "optB88-vdW single point on a slab in our DFT code, with a search for lower electronic states, 2 runs (80 to 90 atoms): 48 to 93 s each on 16 vCPUs (Intel Xeon).", "RPBE single point on a slab in our DFT code, with a search for lower electronic states, 2 runs (80 to 90 atoms): 28 to 69 s each on 16 vCPUs (AMD EPYC, Intel Xeon).", "searches for saddles and their ends with a learned potential, and not DFT (90 atoms): 20 s on one shared H100.", "rev-vdW-DF2 force constants of an adsorbate by finite differences in our DFT code, 2 runs (90 atoms): 644 to 888 s each on 16 vCPUs (Intel Xeon)."]}